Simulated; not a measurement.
{"material": "amorphous Sn₄₂Ga₃₈Zn₂₀ oxide", "family": "amorphous oxide semiconductors", "design": {"base": "Sn", "second": "Ga", "second_percent": 38, "third": "Zn", "third_percent": 20, "fourth": null, "fourth_percent": 0}, "nominal_atomic_percent": {"Ga": 14.56, "O": 61.69, "Sn": 16.09, "Zn": 7.66}, "method": "One cell of this glass, which learned potentials quenched from the melt and DFT then relaxed. One cell's values scatter about the glass's. Springs kept the hot anions from pairing. So fast a quench leaves more disorder than a real glass has, and the composition may really crystallise or unmix. VASP then calculated the cells in r²SCAN+rVV10 at one k-point, without spin. A cell counts as relaxed if no force is over 0.15 eV/Å. A learned potential proposes how the ions follow a strain or a field, and directions in which it slides are pinned. That can leave one cell's modulus a fifth too high. The moduli are Voigt's averages, an upper bound. Neighbours are counted within 1.32 times the cation's usual distance to its three nearest anions, and their means are over the cations. The mean bond length averages each kind of bond's median. The formation energy is from the elements' crystals and molecules, whose runs had their own cutoff and k-meshes, with no correction. The electrons' responses are plain r²SCAN's. The spectrum is of independent electrons on a finer mesh, with the empty bands raised by HSE06's shift. Tauc's line is fitted where α is 30,000 to 200,000 per cm, and no gap is given where it ends well below the cells' lowest transitions. The index is at 633 nm, from ε∞ in a finite field, with that spectrum's dispersion.", "check_against_measurements": {"summary": "Against measurements on dense films and bulk glasses of oxides and oxynitrides, this method's mean error, and its root-mean-square error in a change, were: density 1% low and 5% (45 cases); Young's modulus 18% low and 21% (29 cases); index 1% high and 3% (34 cases); dielectric constant κ 3% low and 37% (76 cases); Tauc gap 13% low and 23% (31 cases, and 1 with no value). Over amorphous materials of all sorts, they were 1% high and 2% for 50 bond lengths, and 1% high and 13% for 53 coordination numbers. No formation energy or thermal conductivity was compared.", "properties": {"density": {"bar": "met", "least_change_taken_as_resolved": "12%"}, "Young's modulus": {"bar": "missed, with an error in a change of 21% (23% among films), against a bar of 11% and 64% for predicting no change", "least_change_taken_as_resolved": "26%"}, "refractive index": {"bar": "missed, with an error in a change of 4.1% among films, against a bar of 3.5% and 19% for predicting no change", "least_change_taken_as_resolved": "7%"}, "dielectric constant κ": {"bar": "missed, with an error in a change of 37% (45% among films), against a bar of 15% and 90% for predicting no change", "least_change_taken_as_resolved": "57%"}, "mean bond length": {"bar": "missed, with an error in a change of 2.7% among films, against a bar of 2% and 22% for predicting no change", "least_change_taken_as_resolved": "4%"}, "mean coordination number": {"bar": "missed, with an error in a change of 13% (15% among films), against a bar of 10% and 69% for predicting no change", "least_change_taken_as_resolved": "17%"}}}, "atoms_in_the_cell": {"Ga": 14, "O": 60, "Sn": 16, "Zn": 7}, "density_g_per_cm3": 5.817, "youngs_modulus_gpa": 118.314, "mean_coordination": 5.027, "mean_bond_length_angstrom": 1.997, "formation_energy_ev_per_atom": -1.811, "bulk_modulus_gpa": 97.972, "shear_modulus_gpa": 45.55, "failures": [], "structure_from_the_learned_potential": {"cubic_cell_side_angstrom": 10.729, "positions_angstrom": {"Ga": [[5.705, 4.974, 6.316], [2.841, 0.231, 3.025], [6.086, 10.428, 9.944], [3.227, 7.398, 5.798], [6.957, 7.364, 9.877], [2.889, 10.183, 0.042], [8.316, 1.414, 0.707], [0.44, 8.578, 7.622], [0.28, 6.178, 5.818], [7.707, 10.292, 5.165], [2.515, 4.073, 10.673], [9.351, 7.219, 1.535], [2.188, 3.206, 5.737], [0.182, 10.338, 1.635]], "O": [[6.706, 0.812, 4.348], [2.62, 8.653, 9.817], [6.064, 1.068, 8.604], [0.17, 3.897, 2.401], [3.024, 8.224, 4.247], [0.692, 4.288, 5.757], [4.375, 0.434, 10.405], [2.797, 4.349, 1.743], [1.325, 0.406, 0.305], [5.57, 8.623, 9.819], [5.443, 3.779, 7.87], [4.235, 1.425, 2.524], [5.112, 6.261, 3.087], [3.278, 9.629, 1.768], [2.66, 5.451, 4.225], [4.398, 1.333, 6.54], [0.157, 6.671, 4.017], [5.96, 8.608, 2.578], [8.631, 4.703, 10.321], [3.754, 10.719, 4.582], [0.986, 3.156, 10.142], [1.052, 0.178, 3.116], [9.385, 1.787, 9.938], [5.516, 3.768, 4.859], [2.547, 0.851, 8.389], [9.929, 7.902, 6.259], [3.249, 2.85, 4.289], [6.62, 0.553, 0.964], [3.943, 2.999, 10.198], [2.389, 5.692, 9.751], [2.799, 3.541, 7.449], [1.561, 1.447, 5.673], [6.827, 5.799, 7.66], [7.203, 8.513, 5.359], [8.132, 8.08, 0.407], [8.026, 7.933, 8.475], [7.134, 5.957, 5.199], [3.684, 8.925, 6.919], [0.067, 8.583, 1.031], [9.481, 2.329, 5.08], [1.669, 6.933, 6.821], [9.48, 5.51, 6.762], [8.564, 0.176, 6.732], [5.577, 3.683, 2.016], [10.469, 1.91, 7.542], [8.427, 2.909, 1.823], [10.645, 10.168, 8.688], [1.043, 9.76, 6.275], [7.933, 10.378, 9.67], [6.706, 2.911, 10.512], [8.072, 3.096, 7.71], [8.669, 8.204, 3.011], [4.245, 6.12, 6.641], [9.152, 0.082, 1.645], [8.013, 5.901, 2.303], [0.063, 7.539, 9.108], [0.037, 6.043, 1.007], [6.261, 5.714, 10.408], [2.439, 6.993, 1.656], [9.479, 10.268, 4.465]], "Sn": [[1.344, 7.278, 10.632], [5.123, 2.011, 0.859], [3.994, 7.931, 2.589], [7.262, 4.479, 1.157], [2.851, 10.71, 6.41], [10.461, 0.613, 5.82], [6.967, 7.165, 3.62], [0.652, 1.277, 9.299], [7.04, 4.331, 9.005], [1.303, 5.522, 2.725], [8.135, 1.159, 8.381], [4.176, 4.443, 3.338], [8.067, 7.099, 6.69], [9.726, 3.565, 6.636], [4.975, 1.685, 4.599], [4.219, 2.233, 8.312]], "Zn": [[4.139, 8.422, 8.634], [10.162, 8.486, 4.298], [9.622, 2.913, 3.324], [7.574, 9.587, 1.826], [2.786, 5.439, 7.86], [10.253, 4.008, 0.461], [9.345, 8.97, 9.678]]}}, "structure_relaxed_by_dft": {"cubic_cell_side_angstrom": 10.702, "positions_angstrom": {"Ga": [[5.692, 4.964, 6.309], [2.833, 0.238, 3.01], [6.066, 10.38, 9.924], [3.204, 7.366, 5.756], [6.933, 7.331, 9.854], [2.867, 10.162, 0.002], [8.286, 1.404, 0.693], [0.445, 8.549, 7.604], [0.262, 6.172, 5.801], [7.684, 10.26, 5.156], [2.523, 4.072, 10.645], [9.332, 7.192, 1.549], [2.181, 3.205, 5.719], [0.181, 10.317, 1.642]], "O": [[6.699, 0.82, 4.332], [2.599, 8.622, 9.756], [6.049, 1.045, 8.565], [0.193, 3.869, 2.404], [2.988, 8.216, 4.211], [0.679, 4.284, 5.742], [4.358, 0.445, 10.359], [2.805, 4.338, 1.749], [1.307, 0.418, 0.302], [5.534, 8.581, 9.813], [5.436, 3.761, 7.844], [4.221, 1.433, 2.508], [5.09, 6.253, 3.099], [3.258, 9.61, 1.739], [2.659, 5.438, 4.245], [4.387, 1.335, 6.512], [0.162, 6.661, 3.99], [5.936, 8.595, 2.577], [8.61, 4.711, 10.288], [3.765, 10.678, 4.559], [0.995, 3.153, 10.11], [1.039, 0.19, 3.133], [9.371, 1.801, 9.901], [5.516, 3.752, 4.848], [2.544, 0.833, 8.369], [9.891, 7.889, 6.236], [3.242, 2.843, 4.267], [6.587, 0.542, 0.981], [3.952, 3.003, 10.169], [2.396, 5.692, 9.728], [2.79, 3.531, 7.439], [1.568, 1.436, 5.649], [6.793, 5.816, 7.681], [7.148, 8.489, 5.364], [8.111, 8.046, 0.413], [7.985, 7.96, 8.453], [7.111, 5.934, 5.203], [3.686, 8.892, 6.879], [0.072, 8.556, 1.037], [9.441, 2.323, 5.071], [1.655, 6.921, 6.813], [9.434, 5.5, 6.76], [8.55, 0.165, 6.724], [5.569, 3.672, 2.01], [10.463, 1.921, 7.512], [8.423, 2.906, 1.813], [10.628, 10.142, 8.659], [1.044, 9.718, 6.237], [7.926, 10.368, 9.685], [6.709, 2.878, 10.477], [8.046, 3.092, 7.685], [8.64, 8.182, 3.025], [4.233, 6.11, 6.632], [9.127, 0.085, 1.651], [7.988, 5.88, 2.317], [0.045, 7.504, 9.087], [0.042, 6.012, 1.004], [6.227, 5.683, 10.409], [2.444, 6.969, 1.641], [9.452, 10.254, 4.441]], "Sn": [[1.335, 7.26, 10.601], [5.114, 2.003, 0.85], [3.981, 7.926, 2.567], [7.249, 4.465, 1.164], [2.853, 10.669, 6.382], [10.442, 0.609, 5.799], [6.94, 7.146, 3.622], [0.652, 1.285, 9.265], [7.017, 4.317, 8.989], [1.308, 5.505, 2.72], [8.107, 1.154, 8.364], [4.176, 4.431, 3.336], [8.036, 7.093, 6.689], [9.691, 3.559, 6.616], [4.968, 1.681, 4.579], [4.213, 2.217, 8.289]], "Zn": [[4.132, 8.352, 8.587], [10.157, 8.481, 4.283], [9.618, 2.874, 3.309], [7.556, 9.563, 1.831], [2.761, 5.429, 7.839], [10.228, 3.988, 0.45], [9.33, 8.944, 9.661]]}}, "run_times": ["melt and quench on the learned potential PET-MAD-S 1.6 (with VASP's single points, to correct its pressure), 6 runs (97 to 104 atoms): 2,084 to 4,196 s each on 16 vCPUs (AMD EPYC, Intel Xeon).", "r²SCAN+rVV10 relaxation in VASP, 6 runs (97 to 104 atoms): 571 to 3,350 s each on 16 vCPUs (AMD EPYC, Intel Xeon).", "r²SCAN response to a field in VASP, 4 runs (97 to 104 atoms): 1,216 to 3,922 s each on 16 vCPUs (AMD EPYC, Intel Xeon).", "r²SCAN+rVV10 force constants in VASP, 4 runs (97 to 104 atoms): 1,306 to 2,212 s each on 16 vCPUs (AMD EPYC, Intel Xeon).", "r²SCAN+rVV10 elastic constants in VASP, 6 runs (97 to 104 atoms): 2,110 to 13,245 s each on 16 vCPUs (AMD EPYC, Intel Xeon).", "HSE06 levels in VASP, 4 runs (97 to 104 atoms): 262 to 429 s each on 16 vCPUs (AMD EPYC, Intel Xeon).", "r²SCAN optical spectrum in VASP, 4 runs (97 to 104 atoms): 1,393 to 2,233 s each on 16 vCPUs (AMD EPYC, Intel Xeon)."]}